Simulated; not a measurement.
{"formula": "Ca3HgBr8", "space_group": "R-3m", "property": "electric field gradients and quadrupole couplings", "method": {"name": "r²SCAN+rVV10", "program": "dft", "known_error": "These runs use's own PAW data, which differ from the ground state's."}, "notes": ["The gradients are for atoms at rest. Vzz is the tensor's principal value of largest size. A coupling is the size of eQVzz/h, for the isotope's tabulated quadrupole moment Q (Stone, IAEA, INDC(NDS)-0833, 2021). A site's number counts its element's sites in the structure's order.", "Spin–orbit coupling is left out, which can move the gradients at and beside Hg. In our tests it moved some heavy elements' by next to nothing, and Bi's in Bi₂Se₃ by over half.", "We haven't compared a gradient at Hg with measurement, so the known error doesn't cover it.", "The remaining notes are on the crystal's structure and ground state.", "The gap of a halide in r²SCAN+rVV10 is typically 25 to 35% too narrow, by our tests."], "values": {"sites": {"Ca": {"Vzz_1e21_V_per_m2": 0.72, "asymmetry": 0.26, "isotope": "43Ca", "quadrupole_coupling_size_MHz": 0.707, "highest_NQR_line_MHz": 0.15}, "Hg": {"Vzz_1e21_V_per_m2": 2.56, "asymmetry": 0.0, "Vzz_axis": "along c", "isotope": "201Hg", "quadrupole_coupling_size_MHz": 23.9, "highest_NQR_line_MHz": 12.0}, "Br1": {"Vzz_1e21_V_per_m2": -1.51, "asymmetry": 0.0, "isotope": "79Br", "quadrupole_coupling_size_MHz": 11.3, "highest_NQR_line_MHz": 5.64}, "Br2": {"Vzz_1e21_V_per_m2": 13.4, "asymmetry": 0.12, "isotope": "79Br", "quadrupole_coupling_size_MHz": 100, "highest_NQR_line_MHz": 50.1}}}, "structure": {"cell": {"a": 8.34, "c": 18.828}, "sites": [["Ca", "9d", 0.5, 0, 0.5], ["Hg", "3b", 0, 0, 0.5], ["Br", "6c", 0, 0, 0.25], ["Br", "18h", 0.1637, 0.8363, 0.584]], "relaxed_in": "r²SCAN+rVV10", "starting_structure": "a calculated one from the Alexandria database"}, "ground_state": {"method": "r²SCAN+rVV10", "program": "dft", "energy_above_hull_meV_per_atom": 17, "magnetic_order": "none"}, "notes_on_the_results": {"notes": ["The remaining notes are on the crystal's structure and ground state.", "The crystal's relaxation began in space group C2/m with 12 atoms in the primitive cell, and ended within 0.03 Å of the higher symmetry of space group R-3m."]}, "run_times": {"this_property": ["r²SCAN+rVV10 single point with electric field gradients (12 atoms, 105 k-points): 39 s on 4 vCPUs (Intel Xeon)."]}}